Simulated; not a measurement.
{"formula": "Na4Ga3Ge3O12I", "space_group": "P-43n", "property": "phonon spectrum", "method": {"name": "harmonic phonons by finite displacements in r²SCAN", "program": "The DFT code for the forces and phonopy 4.13 for the interpolation, with our own scripts for the force constants and sums", "known_error": "In our tests of r²SCAN on insulators without moments, the highest optical frequency at Γ, without any longitudinal shift, was typically 1.3% from the measured one (91 crystals) and the entropy at 298 K 1.2% (62), with nine in ten within about 6 and 4%, but one soft polar mode was 30% too low."}, "notes": ["The force constants are from frozen waves at 4 distinct wavevectors, on a superlattice that is at least 18 Å across.", "The LO–TO splitting is from Born charges and ε∞ found by perturbation theory with r²SCAN.", "The sums over the modes are given whether or not the crystal survives to each temperature, and leave out anharmonicity and thermal expansion.", "An instability between the calculated wavevectors could be missed, as could a weak one to a uniform strain.", "The Debye temperature is that of a Debye spectrum with the same mean frequency, and can lie far from the usual one, which rests on the sound waves.", "The dispersion's lines are in the reciprocal axes of the conventional cell, and run from Γ up to the wave that doubles the primitive cell. A point with * is interpolated, which is least sure for the lowest branches, and can make a real mode imaginary. At ζ = 0 the longitudinal modes have their shift for that direction. Only the lowest and the highest modes are listed, and … stands for the rest.", "The values leave out spin–orbit coupling.", "The remaining notes are on the crystal's structure and ground state.", "The gap in r²SCAN is typically 20 to 30% too narrow, by our tests.", "With spin–orbit coupling a gap in r²SCAN is usually too narrow, so it needn't be nearer the real one than the gap without."], "caution": "The crystal's structure or ground state is in some doubt; see the notes after the results.", "structure": {"cell": {"a": 9.261}, "sites": [["Na", "8e", 0.1888, 0.1888, 0.1888], ["Ga", "6c", 0.25, 0.5, 0], ["Ge", "6d", 0.25, 0, 0.5], ["O", "24i", 0.0729, 0.3584, 0.6484], ["I", "2a", 0, 0, 0]], "relaxed_in": "r²SCAN", "starting_structure": "a calculated one from the Materials Cloud three-dimensional crystals database, as copied in the data set Massive Atomic Diversity"}, "values": {"has_imaginary_modes": false, "highest_frequency_cm-1": 891, "optical_frequencies_at_gamma_cm-1": [38, 38, 38, 50, 50, 50, 72, 72, 72, 83, 83, 83, 95, 95, 95, 96, 96, 96, 107, 107, 112, 121, 121, 121, 139, 139, 139, 150, 150, 150, 161, 165, 165, 165, 171, 171, 171, 185, 187, 187, 187, 187, 187, 187, 187, 187, 200, 200, 200, 202, 202, 202, 217, 217, 225, 225, 225, 226, 226, 228, 229, 229, 229, 249, 249, 249, 269, 272, 272, 274, 274, 274, 280, 280, 280, 296, 296, 296, 306, 306, 306, 307, 307, 307, 351, 351, 377, 456, 461, 461, 463, 463, 463, 494, 494, 494, 496, 496, 506, 506, 506, 522, 522, 522, 524, 543, 543, 543, 545, 545, 545, 763, 784, 784, 784, 789, 789, 789, 804, 804, 804, 805, 805, 805, 862, 862, 876, 876, 876, 876, 879, 879, 891, 891, 891], "frequencies_at_zone_boundary_cm-1": {"M": [29, 31, 42, 43, 44, 44, 45, 45, 65, 65, 65, 67, 72, 75, 79, 79, 105, 105, 105, 110, 114, 114, 117, 120, 120, 126, 126, 127, 127, 133, 140, 146, 154, 165, 165, 166, 167, 169, 172, 172, 174, 174, 178, 178, 180, 180, 183, 188, 188, 191, 196, 200, 200, 212, 214, 214, 219, 222, 222, 226, 229, 229, 233, 234, 240, 247, 254, 256, 260, 260, 262, 262, 276, 276, 280, 284, 286, 286, 288, 298, 298, 298, 303, 303, 308, 318, 345, 345, 353, 357, 456, 457, 460, 460, 464, 468, 484, 491, 495, 495, 500, 509, 515, 515, 521, 522, 524, 524, 531, 533, 545, 545, 562, 562, 774, 776, 779, 779, 784, 789, 804, 804, 805, 805, 805, 805, 859, 861, 873, 874, 874, 876, 878, 881, 885, 885, 885, 891], "X": [37, 37, 38, 38, 42, 42, 59, 59, 59, 59, 76, 76, 79, 79, 82, 82, 84, 84, 97, 97, 107, 107, 108, 108, 112, 112, 142, 142, 151, 151, 151, 151, 156, 156, 160, 160, 166, 166, 169, 169, 177, 177, 180, 180, 182, 182, 187, 187, 194, 194, 196, 196, 202, 202, 212, 212, 221, 221, 225, 225, 230, 230, 235, 235, 240, 240, 256, 256, 257, 257, 265, 265, 272, 272, 283, 283, 290, 290, 297, 297, 300, 300, 302, 302, 308, 308, 332, 332, 367, 367, 457, 457, 461, 461, 466, 466, 489, 489, 496, 496, 504, 504, 509, 509, 520, 520, 529, 529, 543, 543, 546, 546, 552, 552, 772, 772, 784, 784, 789, 789, 804, 804, 805, 805, 805, 805, 858, 858, 871, 871, 876, 876, 877, 877, 886, 886, 891, 891], "R": [40, 40, 40, 40, 40, 40, 58, 58, 58, 58, 70, 70, 70, 70, 70, 70, 109, 109, 109, 109, 112, 112, 112, 112, 112, 112, 134, 134, 150, 150, 150, 150, 150, 150, 153, 153, 173, 173, 173, 173, 173, 173, 176, 176, 182, 182, 182, 182, 182, 182, 210, 210, 210, 210, 219, 219, 219, 219, 219, 219, 230, 230, 230, 230, 230, 230, 266, 266, 266, 266, 266, 266, 280, 280, 280, 280, 280, 280, 281, 281, 300, 300, 300, 300, 341, 341, 341, 341, 341, 341, 460, 460, 460, 460, 460, 460, 496, 496, 496, 496, 496, 496, 524, 524, 524, 524, 528, 528, 528, 528, 528, 528, 571, 571, 779, 779, 779, 779, 779, 779, 804, 804, 805, 805, 805, 805, 871, 871, 871, 871, 871, 871, 883, 883, 883, 883, 883, 883]}, "dispersion_cm-1": {"(ζ, 0, 0)": {"ζ = 0": [0, 0, 0, 38, 38, 38, 50, 50, 52, 72, 72, 72, 83, 83, 83, 95, 95, 95, 96, 96, 101, 107, 107, 111, 121, 121, 121, 139, 139, 139, 150, 150, 150, "…", 862, 862, 876, 876, 876, 876, 879, 879, 891, 891, 891], "ζ = 1/4*": [24, 24, 38, 39, 39, 41, 50, 51, 51, 74, 75, 75, 76, 76, 80, 90, 90, 95, 99, 99, 99, 102, "…", 877, 878, 881, 890, 891, 891], "ζ = 1/2": [37, 37, 38, 38, 42, 42, 59, 59, 59, 59, 76, 76, 79, 79, 82, 82, 84, 84, 97, 97, 107, 107, 108, 108, 113, 113, 142, 142, 151, 151, "…", 871, 871, 876, 876, 877, 877, 886, 886, 891, 891]}, "(ζ, ζ, 0)": {"ζ = 0": [0, 0, 0, 38, 38, 38, 50, 50, 52, 72, 72, 72, 83, 83, 83, 95, 95, 95, 96, 96, 101, 107, 107, 111, 121, 121, 121, 139, 139, 139, 150, 150, 150, "…", 862, 862, 876, 876, 876, 876, 879, 879, 891, 891, 891], "ζ = 1/4*": [24, 31, 34, 40, 42, 45, 49, 52, 65, 69, 71, 72, 73, 75, 83, "…", 879, 880, 889, 890, 891], "ζ = 1/2": [29, 31, 42, 43, 44, 44, 45, 45, 65, 65, 65, 67, 72, 75, 79, 79, 105, 105, 105, 110, "…", 878, 881, 885, 885, 885, 891]}, "(ζ, ζ, ζ)": {"ζ = 0": [0, 0, 0, 38, 38, 38, 50, 50, 52, 72, 72, 72, 83, 83, 83, 95, 95, 95, 96, 96, 101, 107, 107, 111, 121, 121, 121, 139, 139, 139, 150, 150, 150, "…", 862, 862, 876, 876, 876, 876, 879, 879, 891, 891, 891], "ζ = 1/4*": [32, 32, 35, 35, 42, 45, 50, 50, 65, 65, 73, 73, 73, 78, 81, 81, 82, 100, 100, 108, 109, 109, 113, "…", 876, 878, 879, 879, 888, 888, 891], "ζ = 1/2": [40, 40, 40, 40, 40, 40, 58, 58, 58, 58, 70, 70, 70, 70, 70, 70, 109, 109, 109, 109, 112, 112, 112, 112, 112, 112, 134, 134, 150, 150, 150, 150, 150, 150, 153, 153, 173, 173, 173, 173, 173, 173, 176, 176, 182, 182, 182, 182, 182, 182, 210, 210, 210, 210, 219, 219, 219, 219, 219, 219, 230, 230, 230, 230, 230, 230, 266, 266, 266, 266, 266, 266, "…", 779, 779, 779, 779, 779, 779, 804, 804, 805, 805, 805, 805, 871, 871, 871, 871, 871, 871, 883, 883, 883, 883, 883, 883]}}, "density_of_states": {"bin_width_cm-1": 50, "percent_of_modes": [5, 8, 10, 15, 11, 10, 5, 1, 0, 7, 9, 1, 0, 0, 0, 4, 4, 9]}, "mean_frequency_cm-1": 353, "mean_frequency_by_element_cm-1": {"Na": 190, "Ga": 255, "Ge": 304, "O": 469, "I": 55}, "debye_temperature_of_the_mean_frequency_K": 677, "widest_gap_cm-1": 192, "branch_groups": [{"branches": 90, "range_cm-1": [0, 377], "kinetic_energy_percent": {"O": 35, "Na": 26, "Ga": 16, "Ge": 15}}, {"branches": 6, "range_cm-1": [456, 468], "kinetic_energy_percent": {"O": 87, "Ga": 10}}, {"branches": 18, "range_cm-1": [484, 571], "kinetic_energy_percent": {"O": 74, "Ge": 14, "Ga": 12}}, {"branches": 6, "range_cm-1": [763, 789], "kinetic_energy_percent": {"O": 88}}, {"branches": 6, "range_cm-1": [804, 805], "kinetic_energy_percent": {"O": 88}}, {"branches": 12, "range_cm-1": [857, 891], "kinetic_energy_percent": {"O": 93}}], "zero_point_energy_meV_per_atom": 65.7, "vibrational_free_energy_meV_per_atom": {"50 K": 65, "100 K": 63, "200 K": 50, "298 K": 30, "600 K": -67, "1000 K": -252}, "vibrational_entropy_J_per_K_mol_atoms": {"50 K": 2.6, "100 K": 7.3, "200 K": 16.2, "298 K": 23.1, "600 K": 38.0, "1000 K": 50.1}, "isochoric_heat_capacity_J_per_K_mol_atoms": {"50 K": 4.3, "100 K": 9.6, "200 K": 15.8, "298 K": 19.1, "600 K": 22.9, "1000 K": 24.2}, "isochoric_specific_heat_at_298_K_J_per_g_K": 0.523, "mean_on_site_force_constant_N_per_m": {"Na": 55, "Ga": 392, "Ge": 610, "O": 280, "I": 33}, "rms_displacement_along_one_axis_at_298_K_Å": {"Na": 0.141, "Ga": 0.092, "Ge": 0.088, "O": 0.119, "I": 0.179}, "rms_displacement_along_one_axis_at_0_K_Å": {"Na": 0.069, "Ga": 0.04, "Ge": 0.038, "O": 0.063, "I": 0.055}}, "ground_state": {"method": "r²SCAN", "program": "dft", "energy_above_hull_meV_per_atom": 0, "magnetic_order": "none"}, "notes_on_the_results": {"notes": ["The optical frequencies at Γ are without the shift of the longitudinal modes, which takes none above the highest.", "The zone's boundary is listed only where a wave doubles the cell. The softest mode there has 66% of its kinetic energy on I and 12% on Na. I moves furthest.", "The remaining notes are on the crystal's structure and ground state.", "The ground state's band edges weren't searched for again with spin–orbit coupling, so its gap with that may be too wide."]}, "run_times": {"this_property": ["r²SCAN single point (46 atoms, 16 k-points): 27 s on 4 vCPUs (AMD EPYC).", "r²SCAN single point, 56 runs: from 14 s (46 atoms, 16 k-points) to 42 s (92 atoms, 8 k-points) on 16 vCPUs (AMD EPYC), summing to 26 min.", "r²SCAN DFPT permittivity and Born charges with their ground state (46 atoms, 3×3×3 k-mesh, further k-points of its own for the field's response): 31 s on 16 vCPUs (AMD EPYC).", "phonopy, phonon spectrum and thermal properties from given force constants (46 atoms): 5 s on 4 vCPUs (AMD EPYC).", "phonopy, phonon density of states from given force constants (46 atoms): 2 s on 4 vCPUs (AMD EPYC).", "phonopy, phonon dispersion from given force constants (46 atoms): 2 s on 4 vCPUs (AMD EPYC).", "Together these used 7.0 vCPU-hours."]}}